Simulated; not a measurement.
{"formula": "LaIr3P", "space_group": "I4mm", "property": "electric field gradients and quadrupole couplings", "method": {"name": "r²SCAN", "program": "dft", "known_error": "These runs use's own PAW data, which differ from the ground state's."}, "notes": ["The gradients are for atoms at rest. Vzz is the tensor's principal value of largest size. A coupling is the size of eQVzz/h, for the isotope's tabulated quadrupole moment Q (Stone, IAEA, INDC(NDS)-0833, 2021). A site's number counts its element's sites in the structure's order.", "Spin–orbit coupling is left out, which can move the gradients at and beside Ir. In our tests it moved some heavy elements' by next to nothing, and Bi's in Bi₂Se₃ by over half."], "caution": "Some of these results are doubtful; see the notes after them.", "values": {"sites": {"La": {"Vzz_1e21_V_per_m2": 2.06, "asymmetry": 0.0, "isotope": "139La", "quadrupole_coupling_size_MHz": 10.3, "highest_NQR_line_MHz": 2.2}, "Ir1": {"Vzz_1e21_V_per_m2": -17.7, "asymmetry": 0.0, "Vzz_axis": "along c (towards a neighbouring P)", "isotope": "191Ir", "quadrupole_coupling_size_MHz": 349, "highest_NQR_line_MHz": 175}, "Ir2": {"Vzz_1e21_V_per_m2": 11.4, "asymmetry": 0.05, "Vzz_axis": "along c", "isotope": "191Ir", "quadrupole_coupling_size_MHz": 224, "highest_NQR_line_MHz": 112}, "P": {"Vzz_1e21_V_per_m2": -3.64, "asymmetry": 0.0}}}, "structure": {"cell": {"a": 4.051, "c": 10.631}, "sites": [["La", "2a", 0, 0, 0], ["Ir", "2a", 0, 0, 0.4173], ["Ir", "4b", 0, 0.5, 0.2424], ["P", "2a", 0, 0, 0.6309]], "relaxed_in": "r²SCAN", "starting_structure": "a guess, made by putting other elements into another crystal's structure, and relaxing or resizing it with learned potentials"}, "ground_state": {"method": "r²SCAN", "program": "dft", "energy_above_hull_meV_per_atom": 33, "magnetic_order": "none"}, "notes_on_the_results": {"notes": ["By Löwdin's projections in the DFT code, Ir1's d orbitals hold 8.04 electrons, and dxy + dx²−y² − (dxz + dyz)/2 − dz² is +0.31, with z along the axis of Vzz; Ir2's d orbitals hold 8.06 electrons, and dxy + dx²−y² − (dxz + dyz)/2 − dz² is −0.17, with z along the axis of Vzz. These counts move charge from anions to cations, so they compare only between sites with like neighbours, and to about 0.03 electron. A positive imbalance makes Vzz more positive, but uneven p orbitals, which aren't counted, often outweigh it.", "The gradient at Ir1 and Ir2 is less sure than the known error says.", "At La and P, a coarser mesh of k-points may change the gradient by up to a quarter, or by 0.04 × 10²¹ V/m² where it is small."]}, "run_times": {"this_property": ["r²SCAN single point with electric field gradients (5 atoms, 4,608 k-points): 2.1 min on 4 vCPUs (Intel Xeon).", "r²SCAN single point with electric field gradients on a coarser k-mesh as a check (5 atoms, 2,048 k-points): 24 s on 4 vCPUs (Intel Xeon).", "r²SCAN single point (5 atoms, 972 k-points): 17 s on 4 vCPUs (AMD EPYC).", "Together these used 11 vCPU-minutes."]}}